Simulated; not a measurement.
{"formula": "CsAu5Ga9", "space_group": "P6_3/mmc", "property": "Mössbauer parameters", "of": {"nucleus": "197Au"}, "method": {"name": "r²SCAN", "program": "dft", "known_error": "Those of linear gold(I) were 11 to 38% too small, and those of square-planar gold(III) up to 1.9 mm/s off, most of all where the measured one is near zero."}, "notes": ["Spin–orbit coupling is left out, which can move the gradients at and beside Au. In our tests it moved some heavy elements' by next to nothing, and Bi's in Bi₂Se₃ by over half.", "The line was fitted to shifts from −1.47 to +2.45 mm/s, so one outside that range may be further off."], "caution": "Some of these results are doubtful; see the notes after them.", "structure": {"cell": {"a": 7.669, "c": 12.269}, "sites": [["Cs", "2a", 0, 0, 0], ["Au", "4f", "1/3", "2/3", 0.0865], ["Au", "6h", 0.8092, 0.6184, 0.25], ["Ga", "6h", 0.1937, 0.3874, 0.25], ["Ga", "12k", 0.4613, 0.9226, 0.5959]], "relaxed_in": "r²SCAN", "starting_structure": "a calculated one from the Materials Project"}, "values": {"sites": {"Au1": {"isomer_shift_mm_per_s": null, "quadrupole_splitting_mm_per_s": -0.18, "Vzz_1e21_V_per_m2": -1.7, "asymmetry": 0, "Vzz_axis": "along c"}, "Au2": {"isomer_shift_mm_per_s": null, "quadrupole_splitting_mm_per_s": 2.39, "Vzz_1e21_V_per_m2": 21.9, "asymmetry": 0.44, "Vzz_axis": "at right angles to c"}}}, "ground_state": {"method": "r²SCAN", "program": "dft", "energy_above_hull_meV_per_atom": 0, "magnetic_order": "none"}, "notes_on_the_results": {"notes": ["The parameters are for atoms at rest. Velocities are for the γ ray of 77.3 keV. The splitting has the sign of eQVzz, for the ground level's tabulated quadrupole moment Q of +547 mb (Stone, IAEA, INDC(NDS)-0833, 2021). A site's number counts its element's sites in the structure's order.", "At Au1 the isomer shift comes out as +3.32 mm/s.", "At Au1, a coarser mesh of k-points changes the quadrupole splitting by 0.03 mm/s.", "At Au2 the isomer shift comes out as +4.13 mm/s.", "By Löwdin's projections in the DFT code, Au1's d orbitals hold 9.54 electrons, and dxy + dx²−y² − (dxz + dyz)/2 − dz² is +0.04, with z along the axis of Vzz; Au2's d orbitals hold 9.54 electrons, and dxy + dx²−y² − (dxz + dyz)/2 − dz² is −0.10, with z along the axis of Vzz. These counts move charge from anions to cations, so they compare only between sites with like neighbours, and to about 0.03 electron. A positive imbalance makes Vzz more positive, but uneven p orbitals, which aren't counted, often outweigh it.", "The isomer shift is against a source in Pt, from the density at the nucleus by a straight line that is fitted to the measured shifts of 12 sites. It misses those by nearly a fifth of their range, so the shift isn't given as a value."]}, "run_times": {"this_property": ["r²SCAN single point with electric field gradients (30 atoms, 245 k-points): 56 s on 4 vCPUs (Intel Xeon).", "r²SCAN single point with electric field gradients on a coarser k-mesh as a check (30 atoms, 144 k-points): 56 s on 4 vCPUs (Intel Xeon).", "r²SCAN single point (30 atoms, 196 k-points): 85 s on 16 vCPUs (Intel Xeon).", "Together these used 30 vCPU-minutes."]}}